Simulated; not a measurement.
{"formula": "Ba4Ga2O7", "space_group": "P2_1/c", "property": "point defect", "of": {"defect": "interstitial H"}, "method": {"name": "DD-RSH-CAM supercell at one k-point, with the atoms held where r²SCAN left them after a search in PBEsol, and corrected for its size", "program": "VASP 6.6.1, with our DFT code for the band gap and the permittivities, and pydefect 0.10.1 for the correction", "known_error": "Hydrogen's levels were 0.13 eV from measured ones on average in eight semiconductors, though in wide gaps it came out deep where a shallow state is also seen."}, "notes": ["Charges from +1 to −1 were calculated, in a supercell of 156 atoms whose images lie 12.9 Å apart. There, at one mean-value k-point, away from Γ, VASP relaxed eleven defect structures with PBEsol, and then, with r²SCAN, the best at each charge that the defect held. A relaxation stops, often at its first step in the second functional, once it is predicted to gain under 4 meV more in the first or 8 meV in the second, and that gain is counted. One that runs out of steps may have up to 50 meV left. The size correction (after Kumagai and Oba) uses a static permittivity taken as 22 to 23 by axis. In our DFT code's perturbation theory with r²SCAN a polar vibration is too near zero in frequency to fix the permittivity, and that vibration is taken as real and very soft.", "VASP then ran DD-RSH-CAM on four of the defect's structures and on the perfect cell, with the atoms held. Those are the states that were stable in r²SCAN or might become so, and the hybrid hasn't tested any other charge. The valence-band top is the perfect cell's highest level, moved by r²SCAN's step from its k-point to the true top, and the gap of 6.6 eV is DD-RSH-CAM's by our DFT code. DD-RSH-CAM's share of exact exchange falls from 100% at short range to 27% at long range, which is the inverse of the crystal's electronic permittivity, and is half way between at 0.4 Å.", "Only its likeliest places were calculated, so a lower one may have been missed. Only the nearest neighbours are listed, so longer bonds may be left out.", "In our tests on nine oxides of Zn, Cd or main-group metals, DD-RSH-CAM's gap was always wider than the measured one, by 0.7 eV on average. So this gap may be too wide, and levels may lie nearer one edge or both than is given.", "The remaining notes are on the crystal's structure and ground state.", "The gap in r²SCAN is typically 20 to 30% too narrow, by our tests."], "values": {"host_band_gap_eV": 6.56, "stable_charges": [1, -1], "transition_levels": [{"charges": "+1/-1", "above_valence_band_eV": 4.64, "below_conduction_band_eV": 1.92}]}, "structure": {"cell": {"a": 17.72, "b": 10.683, "c": 7.293, "beta": 98.77}, "sites": [["Ba", "4e", 0.0773, 0.0841, 0.6754], ["Ba", "4e", 0.0964, 0.7144, 0.5066], ["Ba", "4e", 0.2452, 0.2142, 0.9566], ["Ba", "4e", 0.2503, 0.5452, 0.7945], ["Ba", "4e", 0.4043, 0.7365, 0.5486], ["Ba", "4e", 0.4194, 0.1044, 0.6696], ["Ga", "4e", 0.0661, 0.0737, 0.2036], ["Ga", "4e", 0.2652, 0.5599, 0.299], ["Ga", "4e", 0.4106, 0.071, 0.187], ["O", "2a", 0, 0, 0], ["O", "4e", 0.0064, 0.6559, 0.1816], ["O", "4e", 0.1001, 0.5682, 0.8381], ["O", "4e", 0.1418, 0.1848, 0.1793], ["O", "4e", 0.1827, 0.5344, 0.4186], ["O", "4e", 0.2609, 0.0613, 0.6176], ["O", "4e", 0.2842, 0.7196, 0.2319], ["O", "4e", 0.3445, 0.1773, 0.2837], ["O", "4e", 0.3524, 0.0023, 0.9682], ["O", "4e", 0.4254, 0.5638, 0.8481], ["O", "4e", 0.4946, 0.1603, 0.1497]], "relaxed_in": "r²SCAN", "starting_structure": "a measured one from the Crystallography Open Database"}, "ground_state": {"method": "r²SCAN", "program": "our DFT code", "energy_above_hull_meV_per_atom": 0, "magnetic_order": "none"}, "notes_on_the_results": {"notes": ["As the Fermi level rises through the gap, the defect's charge goes from +1 to −1. (+1/−1) lies 4.64 eV above the valence-band top and 1.92 eV below the conduction-band bottom. It takes more than one electron at once (negative U), and there the charge 0 lies 0.88 eV higher.", "Counting from the valence-band top, the study from r²SCAN's energies, in HSE06's gap of 5.0 eV, has (+1/−1) at 3.35 eV. That puts (+1/−1) 1.70 eV below HSE06's conduction-band bottom.", "At a charge of +1, it has 1 O at 1.01 Å. At a charge of −1, it has 1 Ga at 1.79 Å and 2 Ba at 2.47 to 2.52 Å, and one O atom has moved 0.9 Å away from it."]}, "run_times": {"this_property": ["Our DFT code, r²SCAN DFPT permittivity and Born charges with their ground state (78 atoms, 12 k-points, further k-points of its own for the field's response): 2.6 min on 16 vCPUs (Intel Xeon).", "Our DFT code, RPA@r²SCAN dielectric matrix at one q-point with its ground state (78 atoms, 2 k-points, 5,693 empty bands, 100 eV screening cutoff): 30 min on 16 vCPUs (AMD EPYC).", "Our DFT code, DD-RSH-CAM single point (78 atoms, 4 k-points): 13 min on 32 vCPUs (AMD EPYC).", "Our DFT code, DD-RSH-CAM's screened stand-in single point with band energies (78 atoms, 4 k-points, bands at 1 k-point): 16 min on 32 vCPUs (AMD EPYC).", "Our DFT code, r²SCAN single point (78 atoms, 12 k-points): 63 s on 4 vCPUs (Intel Xeon 6975P-C).", "Our DFT code, HSE06 single point with band energies (78 atoms, 4 k-points, bands at 1 k-point): 11 min on 32 vCPUs (AMD EPYC).", "Our DFT code, r²SCAN single point with band energies (78 atoms, 16 k-points, bands at 4 k-points): 1.9 min on 16 vCPUs (Intel Xeon).", "Our DFT code, r²SCAN DFPT Γ-point phonons, permittivity and Born charges with their ground state (78 atoms, 12 k-points, further k-points of its own for the field's response): 18 min on 16 vCPUs (AMD EPYC).", "pydefect, finite-size charge corrections, 19 runs: 2 to 9 s each on 4 vCPUs, summing to 72 s.", "Its runs, timed or not, include those on the perfect crystal, and the semilocal search for the defect's structures."]}}